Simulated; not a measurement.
{"formula": "Sr2Si5N8", "space_group": "Pmn2_1", "property": "dielectric response", "method": {"name": "r²SCAN perturbation theory, at 0 K", "program": "dft", "known_error": "In our tests against measurements, in r²SCAN, electronic permittivities of main-group and closed-shell compounds were typically 4% too high (65 crystals), and static ones under 20 were 4% off (85, mostly measured at room temperature)."}, "notes": ["The indices and the reflectance, at normal incidence, hold well below the gap and above the vibrations, and the polarisability is by Clausius and Mossotti's relation. A single permittivity is a mean over directions, and the single index and the reflectance follow from the mean electronic permittivity. The principal indices are listed lowest first, and the birefringence is their spread.", "Tensors have x along a and y in the plane of a and b, and a Born tensor is that of the atom at its site's listed position, with a row for each direction of the field. An element's sites are numbered in the structure's order.", "The listed frequencies are harmonic, at Γ and transverse, with each degenerate set given once. Stability away from Γ wasn't calculated.", "The static permittivity is for a cell that keeps its shape, so it leaves out any part from a piezoelectric strain.", "The remaining notes are on the crystal's structure and ground state.", "The gap in r²SCAN is typically 20 to 30% too narrow, by our tests."], "structure": {"cell": {"a": 5.707, "b": 6.834, "c": 9.331}, "sites": [["Sr", "2a", 0, 0.117, 0], ["Sr", "2a", 0, 0.1285, 0.3682], ["Si", "2a", 0, 0.5801, 0.9071], ["Si", "2a", 0, 0.5982, 0.4663], ["Si", "2a", 0, 0.9453, 0.6907], ["Si", "4b", 0.2482, 0.6672, 0.1854], ["N", "2a", 0, 0.414, 0.5951], ["N", "2a", 0, 0.5746, 0.0965], ["N", "2a", 0, 0.8093, 0.8462], ["N", "2a", 0, 0.8255, 0.5299], ["N", "4b", 0.2473, 0.0872, 0.6964], ["N", "4b", 0.2494, 0.5559, 0.3573]], "relaxed_in": "r²SCAN", "starting_structure": "a calculated one from the Materials Project"}, "values": {"static_permittivity": 12.4, "electronic_permittivity": 4.27, "ionic_permittivity": 8.15, "refractive_index": 2.07, "principal_refractive_indices": [2.058, 2.06, 2.078], "birefringence": 0.02, "reflectance_below_the_gap": 0.121, "electronic_polarisability_Å3_per_formula_unit": 22.6, "static_permittivity_tensor": [[15.0, 0, 0], [0, 9.92, 0], [0, 0, 12.3]], "electronic_permittivity_tensor": [[4.23, 0, 0], [0, 4.32, 0], [0, 0, 4.24]], "born_charges_e": [{"site": "Sr1", "mean": 2.52, "tensor": [[2.64, 0, 0], [0, 2.42, -0.29], [0, -0.22, 2.49]]}, {"site": "Sr2", "mean": 2.53, "tensor": [[2.56, 0, 0], [0, 2.52, 0.21], [0, 0.18, 2.5]]}, {"site": "Si1", "mean": 3.32, "tensor": [[3.09, 0, 0], [0, 3.64, 0.17], [0, -0.1, 3.22]]}, {"site": "Si2", "mean": 3.37, "tensor": [[3.26, 0, 0], [0, 3.51, -0.02], [0, 0.07, 3.34]]}, {"site": "Si3", "mean": 3.03, "tensor": [[2.62, 0, 0], [0, 3.28, 0.03], [0, -0.03, 3.17]]}, {"site": "Si4", "mean": 3.16, "tensor": [[3.25, 0.19, 0.09], [0.02, 3.23, -0.17], [0.13, -0.09, 3.01]]}, {"site": "N1", "mean": -2.58, "tensor": [[-2.68, 0, 0], [0, -2.5, 0.7], [0, 0.72, -2.55]]}, {"site": "N2", "mean": -2.55, "tensor": [[-2.79, 0, 0], [0, -1.93, -0.29], [0, -0.34, -2.92]]}, {"site": "N3", "mean": -2.67, "tensor": [[-1.97, 0, 0], [0, -3.31, 0.66], [0, 0.79, -2.72]]}, {"site": "N4", "mean": -2.67, "tensor": [[-2.07, 0, 0], [0, -3.14, -0.68], [0, -0.74, -2.81]]}, {"site": "N5", "mean": -2.62, "tensor": [[-2.64, -0.34, 0.04], [-0.41, -3.08, 0.08], [0.01, 0.04, -2.13]]}, {"site": "N6", "mean": -2.69, "tensor": [[-2.94, 0.41, 0.27], [0.51, -2.4, 0.44], [0.27, 0.39, -2.74]]}], "infrared_active_frequencies_cm-1": [86, 92, 103, 116, 120, 122, 136, 143, 153, 155, 169, 193, 210, 227, 272, 287, 288, 310, 336, 338, 350, 358, 364, 371, 382, 389, 389, 405, 414, 425, 452, 471, 474, 487, 496, 510, 550, 567, 574, 607, 642, 649, 658, 694, 703, 718, 729, 746, 755, 760, 766, 799, 800, 820, 857, 888, 889, 900, 928, 932, 955, 983, 1004, 1014, 1058, 1091, 1120, 1137, 1159], "permittivity_that_each_adds": [0.08, 0.26, 1.4, 0.55, 0.75, 0.0, 0.14, 0.34, 0.01, 0.2, 0.61, 0.5, 0.07, 0.0, 0.11, 0.2, 0.0, 0.0, 0.03, 0.01, 0.01, 0.0, 0.02, 0.02, 0.07, 0.02, 0.01, 0.01, 0.02, 0.04, 0.0, 0.26, 0.11, 0.17, 0.0, 0.31, 0.0, 0.01, 0.01, 0.01, 0.0, 0.0, 0.04, 0.01, 0.02, 0.02, 0.1, 0.0, 0.0, 0.05, 0.0, 0.27, 0.38, 0.2, 0.01, 0.0, 0.0, 0.28, 0.0, 0.01, 0.02, 0.08, 0.04, 0.0, 0.1, 0.06, 0.02, 0.02, 0.0], "other_optical_frequencies_cm-1": [50, 103, 133, 195, 236, 273, 323, 353, 396, 424, 461, 591, 726, 796, 802, 825, 885, 1005], "highest_polar_longitudinal_frequency_cm-1": 1182}, "ground_state": {"method": "r²SCAN", "program": "dft", "energy_above_hull_meV_per_atom": 0, "magnetic_order": "none"}, "notes_on_the_results": {"notes": ["Of the 8.15 that the ions add to the mean permittivity, 1.40 comes from the vibration at 103 cm⁻¹ (kinetic energy 44% Sr, 38% N and 18% Si) and 0.75 from that at 120 cm⁻¹ (82% Sr). The lowest vibration that adds 0.1 or more is at 92 cm⁻¹ (82% Sr), and adds 0.26. The polar vibrations' mean frequency, weighted by what each adds and taken over inverse squares, is 154 cm⁻¹.", "The lowest optical vibration's kinetic energy is 57% Sr and 40% N, and the highest one's 81% N and 19% Si."]}, "run_times": {"this_property": ["r²SCAN DFPT Γ-point phonons, permittivity and Born charges with their ground state (30 atoms, 36 k-points, 36-point k-mesh for the density and further k-points of its own for the field's response): 1.9 min on 16 vCPUs (AMD EPYC)."]}}